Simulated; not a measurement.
{"formula": "Ni4Al3Si", "space_group": "R3", "property": "relaxed structure and formation energy", "method": {"name": "r²SCAN", "program": "dft", "known_error": "On alloys and other crystals with few anions or none in our tests, it missed measured formation enthalpies by 0.05 eV per atom and volumes by 1.5% on average. Its competing phases and elements may have used any of our builds. Put on one zero, their energies agreed within 0.13 meV per atom in nine of ten, but about one magnetic run in fifty ended in another state."}, "notes": ["A learned potential took the relaxation's first steps, and DFT finished it. No distortion of lower symmetry was looked for, except any that an order of spins or orbitals brings, so the crystal may be unstable against one.", "The hull is built from a list of measured and predicted phases of these elements, in the same method. Most of those were relaxed by a learned potential and then loosely by DFT, which in a few left the potential's cell as it was.", "In our tests the cohesive energies of 22 transition metals missed by 0.4 eV per atom on average, and a compound carries its elements' errors in proportion.", "The states at the Fermi level are averaged over about 0.1 eV.", "A label such as Ni1 counts that element's sites, in the structure's order.", "The formation energy is relative to ferromagnetic fcc Ni, fcc Al and diamond Si."], "caution": "Some of these results are doubtful; see the notes after them.", "values": {"formation_energy_eV_per_atom": -0.63, "energy_above_hull_meV_per_atom": 0, "cohesive_energy_eV_per_atom": 4.89, "band_gap_eV": 0.0, "states_at_fermi_level_per_eV_per_atom": 0.24, "unenhanced_sommerfeld_coefficient_mJ_per_K2_per_mol_of_atoms": 0.57, "density_g_per_cm3": 6.1, "volume_Å3_per_atom": 11.7, "magnetic_order": "none", "dimensions_of_bonding": 3, "is_polar": true, "nearest_neighbours_Å": {"Ni–Si": 2.28, "Ni–Al": 2.4}, "neighbours": {"Ni1": "1 Si at 2.28 Å, 6 Al (3 at 2.42 and 3 at 2.49 Å) and 6 Ni (3 at 2.73 and 3 at 2.88 Å)", "Ni2": "2 Si at 2.35 and 2.50 Å, 5 Al at 2.40 to 2.48 Å and 6 Ni at 2.73 to 2.88 Å", "Al": "7 Ni at 2.40 to 2.49 Å, 4 Al at 2.79 Å and 2 Si at 2.81 and 2.84 Å", "Si": "7 Ni (1 at 2.28, 3 at 2.35 and 3 at 2.50 Å) and 6 Al (3 at 2.81 and 3 at 2.84 Å)"}, "lowest_mixture_of_other_formulas": [{"formula": "NiAl", "space_group": "Pm-3m", "share_of_atoms": 0.5, "formation_energy_eV_per_atom": -0.676, "structure_is_from": "the Materials Project"}, {"formula": "Ni2AlSi", "space_group": "P6_3/mmc", "share_of_atoms": 0.5, "formation_energy_eV_per_atom": -0.584, "structure_is_from": "Alexandria"}], "energy_above_that_mixture_meV_per_atom": 0}, "structure": {"cell": {"a": 6.468, "c": 7.753}, "sites": [["Ni", "3a", 0, 0, 0], ["Ni", "9b", 0.0339, 0.2638, 0.485], ["Al", "9b", 0.1077, 0.7075, 0.9112], ["Si", "3a", 0, 0, 0.7063]], "relaxed_in": "r²SCAN", "before_relaxation": {"source": "a calculated one, made by putting other elements into a structure from the Materials Project or the Crystallography Open Database and relaxing it with the learned potential PET-OMat", "space_group": "R3", "cell": {"a": 6.528, "c": 7.801}, "sites": [["Ni", "3a", 0, 0, 0], ["Ni", "9b", 0.0321, 0.264, 0.4853], ["Al", "9b", 0.1067, 0.707, 0.9114], ["Si", "3a", 0, 0, 0.7065]]}}, "notes_on_the_results": {"notes": ["Learned potentials relaxed some other structures of this formula and put them higher, and DFT didn't calculate them, so one may still be lower. The nearest is in space group P4/mmm, and is estimated to lie about 20 meV per atom higher.", "The relaxed crystal is itself among the listed phases, one from our own calculations.", "No lower state came from starting with parallel spins."]}, "run_times": {"relaxation_and_ground_state": ["The learned potential PET-OMat, first guess at the structure, which DFT may not use (8 atoms): 7 s on 4 vCPUs (AMD EPYC).", "r²SCAN single point, 5 runs (8 atoms): from 10 s (108 k-points, spin-polarised) to 20 s (432 k-points, spin-polarised, light settings) on 4 vCPUs (AMD EPYC), summing to 75 s.", "r²SCAN relaxation (8 atoms, 432 k-points, 5 steps): 7 s on 16 vCPUs (AMD EPYC).", "r²SCAN single point with band energies (8 atoms, 432 k-points, bands at 376 k-points): 8 s on 16 vCPUs (AMD EPYC).", "Together these used 9.5 vCPU-minutes."]}}